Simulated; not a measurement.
{"formula": "CuTaF6", "space_group": "I4/m", "property": "Bader charges", "method": {"name": "r²SCAN, with Bader's analysis of the density", "program": "our DFT code", "known_error": "In our tests on over 100 crystals, our DFT code's and VASP's mean charges of an element differed by 0.01 e in the median, and by about 0.3 e at most, in perchlorates, where our DFT code's match a calculation with all the electrons."}, "notes": ["A Bader charge is not an oxidation state: in a salt it's usually smaller, and in an alloy it also counts how the atoms share the space.", "Our own script averages the atoms' charges, and gives any maximum of the density on a bond between two like atoms of a non-metal or metalloid to those atoms.", "The values leave out spin–orbit coupling.", "The remaining notes are on the crystal's structure and ground state.", "r²SCAN puts Cu's and Ag's filled d levels too high, so such a compound's gap is typically 1 to 2 eV too narrow, and can close.", "With spin–orbit coupling a gap in r²SCAN is usually too narrow, so it needn't be nearer the real one than the gap without."], "structure": {"cell": {"a": 5.615, "c": 8.192}, "sites": [["Cu", "2a", 0, 0, 0], ["Ta", "2b", 0, 0, 0.5], ["F", "4e", 0, 0, 0.2666], ["F", "8h", 0.2072, 0.3252, 0]], "relaxed_in": "r²SCAN", "starting_structure": "a calculated one, made by putting other elements into a structure from the Materials Project or the Crystallography Open Database and relaxing it with the learned potential PET-OMat"}, "values": {"mean_charges_e": {"Cu": 0.97, "Ta": 3.24, "F": -0.7}, "mean_basin_volumes_Å3": {"Cu": 12.0, "Ta": 8.9, "F": 15.9}}, "ground_state": {"method": "r²SCAN", "program": "our DFT code", "energy_above_hull_meV_per_atom": 67, "magnetic_order": "none"}, "notes_on_the_results": {"notes": ["The basins leave out 10% of the cell, where the density is under 0.001 electrons per bohr³.", "The remaining notes are on the crystal's structure and ground state.", "The crystal's relaxation began in space group C2/m with 8 atoms in the primitive cell, and ended within 0.03 Å of the higher symmetry of space group I4/m."]}, "run_times": {"this_property": ["Our DFT code, r²SCAN single point with Bader charges (8 atoms, 300 k-points): 14 s on 4 vCPUs (AMD EPYC)."]}}